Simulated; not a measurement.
{"formula": "Sr2PdH6", "space_group": "I4/mmm", "property": "Bader charges", "method": {"name": "r²SCAN, with Bader's analysis of the density", "program": "our DFT code", "known_error": "In our tests on over 100 crystals, our DFT code's and VASP's mean charges of an element differed by 0.01 e in the median, and by about 0.3 e at most, in perchlorates, where our DFT code's match a calculation with all the electrons."}, "notes": ["Sites are numbered by element in the order of the structure's list, and are given only where an element's atoms differ by 0.05 e or more.", "A Bader charge is not an oxidation state: in a salt it's usually smaller, and in an alloy it also counts how the atoms share the space.", "Our own script averages the atoms' charges, and gives any maximum of the density on a bond between two like atoms of a non-metal or metalloid to those atoms.", "Electrons between the atoms, as in an electride, count as an atom's unless the density has a maximum there."], "caution": "The crystal's structure or ground state is in some doubt; see the notes after the results.", "values": {"mean_charges_e": {"Sr": 1.49, "Pd": -0.14, "H": -0.47}, "charges_of_unlike_sites_e": {"H1": -0.31, "H2": -0.72, "H3": -0.39}, "mean_basin_volumes_Å3": {"Sr": 17.8, "Pd": 19.2, "H": 8.3}}, "structure": {"cell": {"a": 3.831, "c": 14.209}, "sites": [["Sr", "4e", 0, 0, 0.353], ["Pd", "2a", 0, 0, 0], ["H", "4c", 0, 0.5, 0], ["H", "4d", 0, 0.5, 0.25], ["H", "4e", 0, 0, 0.1172]], "relaxed_in": "r²SCAN", "starting_structure": "a calculated one, made by putting other elements into a structure from the Materials Project or the Crystallography Open Database and relaxing it with the learned potential PET-OMat"}, "ground_state": {"method": "r²SCAN", "program": "our DFT code", "energy_above_hull_meV_per_atom": 13, "magnetic_order": "none"}, "notes_on_the_results": {"notes": ["The remaining notes are on the crystal's structure and ground state.", "The crystal lies 13 meV per atom above another structure of this formula, one built by analogy with a form of Sr₂PtH₆, in space group Cmce."]}, "run_times": {"this_property": ["Our DFT code, r²SCAN single point with Bader charges (9 atoms, 972 k-points): 22 s on 4 vCPUs (Intel Xeon)."]}}